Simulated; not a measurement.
{"material": "amorphous Si₉₁La₉ oxide", "nominal_atomic_percent": {"La": 3.05, "O": 66.16, "Si": 30.8}, "how_its_cells_were_made": "The learned potential PET-MAD-S 1.6 cooled 6 melts of about 100 atoms (starting temperature 4000 to 4400 K) at 88 to 97 K/ps, with its pressure corrected to DFT's, to 45% of their starting temperature, and then to 300 K in a few ps. VASP, in r²SCAN+rVV10 without spin, then relaxed each glass's atoms and volume at 0 K. Springs kept the hot anions from pairing. So fast a quench leaves more disorder than a real glass has, and the composition may really crystallise or unmix.", "cell": "Number 5 of 6. One cell's values scatter about the glass's.", "atoms_in_the_cell": {"La": 4, "O": 66, "Si": 30}, "structure": {"method": "A learned potential's quench, last relaxed in r²SCAN+rVV10 by our DFT code.", "cubic_cell_side_angstrom": 11.336, "positions_angstrom": {"La": [[11.1, 4.45, 7.54], [4.4, 2.38, 8.55], [8.83, 1.67, 6.31], [6.04, 0.93, 3.89]], "O": [[3.38, 1.78, 10.99], [10.73, 3.73, 0.77], [2.34, 9.47, 1.47], [11.28, 2.14, 7.08], [9.04, 10.76, 6.61], [3.36, 4.09, 4.41], [9.69, 9.69, 4.01], [9.04, 7.24, 3.51], [8.55, 6.94, 10.24], [1.97, 8.95, 5.62], [7.28, 3.06, 4.7], [3.83, 5.95, 7.08], [10.92, 7.67, 5.36], [3.97, 6.42, 0.32], [1.87, 6.28, 8.75], [6.23, 7.82, 11.02], [1.01, 8.25, 3.3], [3.14, 2.79, 6.74], [4.79, 6.21, 4.8], [0.31, 4.63, 3.03], [8.35, 8.34, 5.86], [10.3, 6.19, 1.47], [9.89, 3.6, 4.82], [8.14, 0.33, 9.0], [8.52, 8.84, 0.74], [9.02, 6.29, 7.71], [4.94, 1.73, 1.97], [7.68, 6.49, 1.34], [9.57, 1.92, 10.44], [8.62, 0.87, 4.19], [1.53, 8.2, 10.63], [6.57, 1.41, 7.18], [3.57, 3.9, 1.18], [9.25, 11.14, 1.89], [11.29, 3.75, 9.55], [6.41, 5.7, 7.08], [7.12, 10.4, 3.25], [2.02, 6.43, 4.95], [1.4, 11.16, 6.92], [1.04, 3.68, 5.33], [2.05, 10.81, 10.58], [10.89, 7.26, 9.08], [4.39, 7.09, 9.24], [5.14, 10.65, 5.32], [2.3, 1.64, 1.92], [0.68, 1.68, 11.14], [3.24, 6.05, 2.7], [1.41, 8.85, 8.14], [3.77, 4.45, 9.3], [8.74, 8.81, 8.42], [3.74, 9.86, 7.39], [6.62, 10.04, 7.47], [10.84, 0.29, 8.74], [1.1, 10.94, 3.2], [8.62, 3.9, 7.4], [4.0, 9.03, 10.92], [1.48, 5.46, 0.82], [5.42, 0.39, 9.27], [5.42, 8.08, 6.45], [2.49, 1.57, 4.5], [9.81, 10.57, 10.73], [0.16, 2.01, 3.44], [11.09, 9.4, 1.35], [8.25, 5.48, 5.33], [1.93, 1.42, 8.87], [8.59, 4.69, 2.87]], "Si": [[4.67, 7.57, 10.76], [2.16, 9.74, 7.01], [3.48, 5.86, 8.67], [8.26, 9.48, 7.02], [1.0, 9.55, 2.36], [2.47, 9.39, 11.22], [8.65, 10.82, 3.38], [1.11, 7.67, 9.17], [7.98, 5.29, 6.92], [9.5, 8.23, 4.69], [3.65, 2.27, 1.25], [0.07, 5.02, 1.47], [8.35, 4.17, 4.37], [6.66, 0.27, 8.32], [1.15, 7.81, 4.83], [7.73, 7.57, 0.15], [9.57, 0.46, 9.74], [3.34, 5.71, 4.25], [9.28, 7.37, 8.89], [8.91, 6.18, 2.32], [1.53, 1.15, 3.25], [11.33, 3.47, 4.09], [5.16, 6.5, 6.35], [9.66, 9.98, 0.87], [5.13, 9.67, 6.54], [3.08, 5.43, 1.22], [10.9, 2.81, 10.79], [0.68, 0.95, 7.86], [2.0, 1.07, 10.48], [2.56, 3.0, 5.3]]}}, "density": {"method": "The volume that VASP's r²SCAN+rVV10 gave after the learned potential's quench.", "known_error": "It was 4% from the measured density (root mean square) in 45 oxide glasses and dense films.", "g_per_cm3": 2.8}, "thermal_conductivity": {"method": "Calculated by the harmonic theory of Allen and Feldman, in r²SCAN+rVV10 without spin, by our plane-wave PAW DFT code. That relaxed the cell's atoms again at its volume, to 0.003 eV/Å, and found its force constants by perturbation theory, at 500 eV and Γ. They were interpolated to 4×4×4 wavevectors, with the long-ranged forces of the Born charges. A mode's diffusivity sums its couplings to the others by the heat flux, and we gave that sum's delta function a Gaussian's standard deviation of 1.4 meV, which is four spacings of the lower half of the modes. The modes have Bose–Einstein statistics, and the structure is frozen at every temperature. Anharmonicity, the long free paths of sound waves, any electrons' heat and a film's interfaces are left out.", "known_error": "It usually reads low, and it failed its check on films. For about 55 bulk oxide glasses at room temperature, it gave a median 0.8 of the measured value, and 0.65 to 1.1 for eight in ten. About a quarter of those were measured as diffusivities, which we multiplied by our own heat capacities. For 19 oxide and nitride films the median was 0.8 too, but that range was 0.5 to 1.6, and it predicted the changes between one laboratory's films no better than assuming none. In–Zn and In–Ga–Zn oxides read 0.45 to 0.75, and no oxide of Hf or Zr could be checked. Other temperatures are nearly unchecked, and the cold values can be much lower still, as Si₃N₄'s was at 100 K.", "at_300_k_w_per_m_k": 0.865, "along_x_y_and_z_at_300_k_w_per_m_k": [0.931, 0.834, 0.83], "by_temperature_w_per_m_k": {"100 K": 0.454, "150 K": 0.616, "200 K": 0.727, "250 K": 0.806, "300 K": 0.865, "400 K": 0.946, "500 K": 0.997, "600 K": 1.03}}, "dielectric_response": {"method": "Perturbation theory in r²SCAN+rVV10 by our DFT code, on a shifted 2×2×2 mesh, with the ions' part from the harmonic modes at Γ. One soft mode can dominate that part in a cell.", "known_error": "These weren't themselves checked against measurements. In 356 oxide cells both constants were a median 2% above those of a method in VASP, whose static constant erred by about 25% against measured oxides. That one was 1.6 to 1.8 times too high for five of nine films with much La or Zr, and only 0.4 to 0.6 of the four highest measured constants, those of Nb₂O₅, SrTa₂O₆, LaLuO₃ and a bismuth borate.", "electronic_dielectric_constant": 2.4, "static_dielectric_constant": 5.47, "mean_born_charges_e": {"La": 3.7, "O": -1.72, "Si": 3.28}}, "run_times": ["r²SCAN+rVV10 relaxation, perturbation theory with a field and Allen–Feldman sums in our DFT code (100 atoms): 389 s on 16 vCPUs (AMD EPYC)."]}